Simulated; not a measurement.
{"formula": "Ta5Sb4", "space_group": "I4/m", "property": "plasma frequency and Fermi velocity", "method": {"name": "r²SCAN", "program": "The DFT code and BoltzTraP2 26.3.1", "known_error": "In our tests on 28 metals, its plasma frequencies missed the measured ones by 13% in the median and were mostly too high, most of all in the magnets Fe and FeSn, at 1.7 and 2.6 times the measured."}, "notes": ["BoltzTraP2 interpolated the bands from 1142 irreducible k-points. The sums over the Fermi surface are at 300 K, without spin–orbit coupling. The plasma frequency is Drude's, unscreened. All electrons are taken to have one mean free path λ, which isn't calculated. Correlations that make electrons heavier are left out."], "caution": "The crystal's structure or ground state is in some doubt; see the notes after the results.", "values": {"plasma_frequency_eV": 2.88, "rms_fermi_velocity_1e5_m_per_s": 4.06, "resistivity_times_mean_free_path_1e-16_ohm_m2": 25.8, "lowest_plasma_frequency_eV": 2.74, "highest_plasma_frequency_eV": 3.15, "resistivity_times_mean_free_path_along_best_axis_1e-16_ohm_m2": 20.6, "resistivity_times_mean_free_path_along_worst_axis_1e-16_ohm_m2": 29.5}, "structure": {"cell": {"a": 10.311, "c": 3.565}, "sites": [["Ta", "2a", 0, 0, 0], ["Ta", "8h", 0.3125, 0.3729, 0], ["Sb", "8h", 0.0535, 0.2941, 0]], "relaxed_in": "r²SCAN", "starting_structure": "a measured one from the Crystallography Open Database"}, "ground_state": {"method": "r²SCAN", "program": "dft", "energy_above_hull_meV_per_atom": 0, "magnetic_order": "none"}, "notes_on_the_results": {"notes": ["The plasma frequency is 2.74 eV in the ab plane and 3.15 along c, with a root mean square of 2.88.", "The resistivity times λ is 29.5 × 10⁻¹⁶ Ω m² in the ab plane and 20.6 along c, with a harmonic mean of 25.8.", "The remaining notes are on the crystal's structure and ground state.", "Learned potentials relaxed some other structures of this formula and put them higher, and DFT didn't calculate them, so one may still be lower."]}, "run_times": {"this_property": ["r²SCAN single point with band energies (9 atoms, 324 k-points, bands at 56 k-points): 18 s on 4 vCPUs (AMD EPYC).", "r²SCAN single point with band energies, 6 runs (9 atoms, 324 k-points): from 8 s (bands at 181 k-points) to 36 s (bands at 1,142 k-points) on 16 vCPUs (AMD EPYC), summing to 91 s.", "BoltzTraP2, band interpolation and Boltzmann transport, 4 runs (9 atoms, 5 bands): from 3 s (404 irreducible k-points) to 7 s (1,142 irreducible k-points) on 4 vCPUs (AMD EPYC), summing to 18 s.", "Together these used 27 vCPU-minutes."]}}